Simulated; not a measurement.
{"formula": "Pd5Bi4", "space_group": "I4/m", "property": "relaxed structure and formation energy", "method": {"name": "r²SCAN", "program": "dft", "known_error": "On compounds other than oxides and halides in our tests, it missed measured formation enthalpies by 0.06 eV per atom and volumes by 1.6% on average. Its competing phases and elements may have used any of our builds. Put on one zero, their energies agreed within 0.13 meV per atom in nine of ten, but about one magnetic run in fifty ended in another state."}, "notes": ["A learned potential took the relaxation's first steps, and DFT finished it. No distortion of lower symmetry was looked for, except any that an order of spins or orbitals brings, so the crystal may be unstable against one.", "The hull is built from a list of measured and predicted phases of these elements, in the same method. Most of those were relaxed by a learned potential and then loosely by DFT, which in a few left the potential's cell as it was.", "In our tests the cohesive energies of 22 transition metals missed by 0.4 eV per atom on average, and a compound carries its elements' errors in proportion.", "Without spin–orbit coupling, which lowers free atoms of Tl, Pb, Bi and Po, the cohesive energy is too high.", "The states at the Fermi level are averaged over about 0.1 eV.", "A label such as Pd1 counts that element's sites, in the structure's order.", "The formation energy is relative to fcc Pd (ferromagnetic in r²SCAN, unlike the real metal; the moments lower that metal by about 10 meV per Pd atom) and rhombohedral Bi."], "structure": {"cell": {"a": 10.118, "c": 4.046}, "sites": [["Pd", "2a", 0, 0, 0], ["Pd", "8h", 0.3184, 0.4171, 0], ["Bi", "8h", 0.0912, 0.268, 0]], "relaxed_in": "r²SCAN", "before_relaxation": {"source": "a calculated one from the Alexandria database", "space_group": "I4/m", "cell": {"a": 10.25, "c": 4.058}, "sites": [["Pd", "2a", 0, 0, 0], ["Pd", "8h", 0.319, 0.4186, 0], ["Bi", "8h", 0.0936, 0.2682, 0]]}}, "values": {"formation_energy_eV_per_atom": -0.217, "energy_above_hull_meV_per_atom": 71, "cohesive_energy_eV_per_atom": 3.51, "band_gap_eV": 0.0, "states_at_fermi_level_per_eV_per_atom": 0.51, "unenhanced_sommerfeld_coefficient_mJ_per_K2_per_mol_of_atoms": 1.2, "density_g_per_cm3": 10.97, "volume_Å3_per_atom": 23.01, "magnetic_order": "none", "formation_energy_with_spin_orbit_eV_per_atom": -0.164, "band_gap_with_spin_orbit_eV": 0.0, "states_at_fermi_level_with_spin_orbit_per_eV_per_atom": 0.56, "dimensions_of_bonding": 3, "is_polar": false, "nearest_neighbours_Å": {"Pd–Bi": 2.75, "Pd–Pd": 2.86}, "neighbours": {"Pd1": "8 Pd at 2.86 Å and 4 Bi at 2.86 Å [cuboctahedron]", "Pd2": "5 Bi (1 at 2.75, 2 at 2.82 and 2 at 2.90 Å) and 4 Pd at 2.86 Å", "Bi": "6 Pd at 2.75 to 2.90 Å"}, "shortest_distances_of_other_pairs_Å": {"Bi–Bi": 3.81}, "lowest_mixture_of_other_formulas": [{"formula": "PdBi", "space_group": "P6_3/mmc", "share_of_atoms": 0.741, "formation_energy_eV_per_atom": -0.298, "structure_is_from": "the Materials Project"}, {"formula": "Pd5Bi2", "space_group": "C2/m", "share_of_atoms": 0.259, "formation_energy_eV_per_atom": -0.256, "structure_is_from": "the Materials Project"}], "energy_above_that_mixture_meV_per_atom": 71}, "notes_on_the_results": {"notes": ["The values with spin–orbit coupling rest on a further run, with no atom moved. All the others leave it out. In our tests on four compounds of Pb, formation energies lay 0.12 eV per atom below measured enthalpies on average without the coupling, and 0.03 below with it. The coupling's change in the states at the Fermi level is only rough, above all near a band's edge, since its tetrahedra aren't corrected for the bands' curvature.", "Another structure of this formula, one from OQMD in space group C2/m, lies 3 meV per atom above the crystal, which counts as a tie, and its volume is about 10% smaller.", "No lower state came from starting with parallel spins."]}, "run_times": {"relaxation_and_ground_state": ["The learned potential PET-MAD, first guess at the structure, which DFT may not use (9 atoms): 9 s on 4 vCPUs (AMD EPYC).", "r²SCAN single point, 4 runs (9 atoms): from 9 s (48 k-points, spin-polarised) to 17 s (160 k-points, spin-polarised, light settings) on 4 vCPUs (Intel Xeon), summing to 51 s.", "r²SCAN single point (9 atoms, 648 k-points): 10 s on 16 vCPUs (Intel Xeon).", "r²SCAN relaxation (9 atoms, 180 k-points, 7 steps): 9 s on 16 vCPUs (Intel Xeon).", "r²SCAN single point with band energies (9 atoms, 320 k-points, bands at 166 k-points): 15 s on 16 vCPUs (Intel Xeon).", "r²SCAN single point with density of states (9 atoms, 81 k-points, 648-point k-mesh for the density of states): 24 s on 4 vCPUs (Intel Xeon).", "r²SCAN+SOC single point with density of states (9 atoms, 81 k-points, 648-point k-mesh for the density of states): 14 s on 16 vCPUs (Intel Xeon).", "Together these used 18 vCPU-minutes."]}}